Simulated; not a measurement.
{"formula": "HfPtCu4", "space_group": "F-43m", "property": "electric field gradients and quadrupole couplings", "method": {"name": "r²SCAN", "program": "dft", "known_error": "In our tests on 74 crystals, 83 quadrupole couplings of various elements lay typically 10% from the measured ones, and within 25% four times in five, though small ones can be far off."}, "notes": ["The gradients are for atoms at rest. Vzz is the tensor's principal value of largest size. A coupling is the size of eQVzz/h, for the isotope's tabulated quadrupole moment Q (Stone, IAEA, INDC(NDS)-0833, 2021).", "Spin–orbit coupling is left out, which can move the gradients at and beside Hf and Pt. In our tests it moved some heavy elements' by next to nothing, and Bi's in Bi₂Se₃ by over half."], "structure": {"cell": {"a": 6.824}, "sites": [["Hf", "4a", 0, 0, 0], ["Pt", "4c", 0.25, 0.25, 0.25], ["Cu", "16e", 0.6245, 0.6245, 0.6245]], "relaxed_in": "r²SCAN", "starting_structure": "a calculated one from the Alexandria database"}, "values": {"sites": {"Hf": {"Vzz_1e21_V_per_m2": 0.0}, "Pt": {"Vzz_1e21_V_per_m2": 0.0}, "Cu": {"Vzz_1e21_V_per_m2": -1.98, "asymmetry": 0.0, "Vzz_axis": "along ⟨111⟩", "isotope": "63Cu", "quadrupole_coupling_size_MHz": 10.5, "highest_NQR_line_MHz": 5.26}}}, "ground_state": {"method": "r²SCAN", "program": "dft", "energy_above_hull_meV_per_atom": 0, "magnetic_order": "none"}, "notes_on_the_results": {"notes": ["Among the atoms of Cu, Vzz lies along 4 different directions.", "By Löwdin's projections, Cu's d orbitals hold 9.73 electrons, and dxy + dx²−y² − (dxz + dyz)/2 − dz² is −0.02, with z along the axis of Vzz. These counts move charge from anions to cations, so they compare only between sites with like neighbours, and to about 0.03 electron. A positive imbalance makes Vzz more positive, but uneven p orbitals, which aren't counted, often outweigh it."]}, "run_times": {"this_property": ["r²SCAN single point with electric field gradients, 2 runs (6 atoms): 16 s (13×13×13 k-mesh) and 32 s (17×17×17 k-mesh) on 4 vCPUs (AMD EPYC).", "r²SCAN single point (6 atoms, 10×10×10 k-mesh): 15 s on 4 vCPUs (AMD EPYC).", "Together these used 4.2 vCPU-minutes."]}}